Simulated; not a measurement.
{"formula": "K3ErV2O8", "space_group": "P-3m1", "property": "dielectric response", "method": {"name": "r²SCAN perturbation theory, at 0 K", "program": "our DFT code", "known_error": "In our tests against measurements, in r²SCAN, electronic permittivities under 5, in transition metals' compounds, were typically 10% off (4 crystals); in oxides with 4f in the core, three electronic ones were within 7%."}, "notes": ["The indices and the reflectance, at normal incidence, hold well below the gap and above the vibrations, and the polarisability is by Clausius and Mossotti's relation. A single permittivity is a mean over directions, and the single index and the reflectance follow from the mean electronic permittivity. The principal indices are listed lowest first, and the birefringence is their spread.", "Tensors have x along a and y in the plane of a and b, and a Born tensor is that of the atom at its site's listed position, with a row for each direction of the field. An element's sites are numbered in the structure's order.", "The listed frequencies are harmonic, at Γ and transverse, with each degenerate set given once. Stability away from Γ wasn't calculated.", "The remaining notes are on the crystal's structure and ground state.", "Er is calculated as trivalent, with its 4f electrons held in the core, so their moment and levels are left out. Its PAW file is pslibrary's, regenerated with an added f projector that was set by agreement with VASP.", "The gap in r²SCAN is usually too narrow, but the 4f levels that are left out, above all Pr's and Tb's, can really lie inside a wide gap, and make the real one narrower still."], "caution": "Some of these results are doubtful; see the notes after them.", "values": {"static_permittivity": null, "electronic_permittivity": 3.16, "ionic_permittivity": null, "refractive_index": 1.78, "principal_refractive_indices": [1.773, 1.782, 1.782], "birefringence": 0.009, "reflectance_below_the_gap": 0.079, "electronic_polarisability_Å3_per_formula_unit": 22.5, "static_permittivity_tensor": null, "electronic_permittivity_tensor": [[3.18, 0, 0], [0, 3.18, 0], [0, 0, 3.14]], "born_charges_e": [{"site": "K1", "mean": 1.23, "tensor": [[1.25, 0, 0], [0, 1.25, 0], [0, 0, 1.19]]}, {"site": "K2", "mean": 1.18, "tensor": [[1.12, 0, 0], [0, 1.12, 0], [0, 0, 1.32]]}, {"site": "Er", "mean": 4.9, "tensor": [[5.16, 0, 0], [0, 5.16, 0], [0, 0, 4.38]]}, {"site": "V", "mean": 3.58, "tensor": [[3.56, 0, 0], [0, 3.56, 0], [0, 0, 3.61]]}, {"site": "O1", "mean": -1.53, "tensor": [[-0.7, 0, 0], [0, -0.7, 0], [0, 0, -3.17]]}, {"site": "O2", "mean": -2.1, "tensor": [[-3.04, 1.11, -1.14], [1.11, -1.75, 0.66], [-0.94, 0.54, -1.51]]}], "infrared_active_frequencies_cm-1": [32, 104, 119, 134, 148, 173, 224, 311, 369, 380, 761, 841, 952], "permittivity_that_each_adds": null, "other_optical_frequencies_cm-1": [40, 86, 128, 129, 129, 166, 219, 338, 380, 391, 770, 911, 967], "highest_polar_longitudinal_frequency_cm-1": 1011}, "structure": {"cell": {"a": 5.888, "c": 7.501}, "sites": [["K", "1a", 0, 0, 0], ["K", "2d", "1/3", "2/3", 0.3181], ["Er", "1b", 0, 0, 0.5], ["V", "2d", "1/3", "2/3", 0.759], ["O", "2d", "1/3", "2/3", 0.9782], ["O", "6i", 0.1743, 0.8257, 0.6769]], "relaxed_in": "r²SCAN", "starting_structure": "a calculated one from the Open Quantum Materials Database"}, "ground_state": {"method": "r²SCAN", "program": "our DFT code", "energy_above_hull_meV_per_atom": 0, "magnetic_order_without_4f_moments": "none"}, "notes_on_the_results": {"notes": ["The static permittivity is too unsure to count as a result. It rests on a polar vibration so soft, at 32 cm⁻¹, that a small error in the forces would change it by more than a fifth. As calculated, the static permittivity would be 17.9 in the plane of a and b and 7.51 along c, with a mean of 14.4. The polar vibrations' mean frequency, weighted by what each adds and taken over inverse squares, is only roughly 45 cm⁻¹.", "The lowest optical vibration's kinetic energy is 74% K and 21% O, and the highest one's 70% O and 30% V.", "The structure's symmetry forbids piezoelectricity."]}, "run_times": {"this_property": ["Our DFT code, r²SCAN DFPT Γ-point phonons, permittivity and Born charges with their ground state (14 atoms, 48 k-points): 3.4 min on 16 vCPUs (AMD EPYC)."]}}